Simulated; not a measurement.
{"formula": "Ba2NdRuO6", "space_group": "Fm-3m", "property": "altermagnetism and spin splitting", "method": {"name": "r²SCAN", "program": "our DFT code", "known_error": "Its classing of a given order agreed with a second analysis for all 137 antiferromagnets in our tests, so it is as sure as the calculated order and structure."}, "notes": ["These values belong to the calculated collinear order, which may well not be the real one, and another order would have others.", "The class leaves out the moments of the 4f electrons that are held in the core, and so holds only while those have no order of their own.", "The remaining notes are on the crystal's structure and ground state.", "Nd is calculated as trivalent, with its 4f electrons held in the core, so their moment and levels are left out. Its PAW file is pslibrary's, regenerated with an added f projector that was set by agreement with VASP.", "r²SCAN can choose the wrong magnetic order, or give one to a crystal that really has none."], "caution": "The crystal's structure or ground state is in some doubt; see the notes after the results.", "values": {"is_altermagnet_without_4f_moments": false, "largest_spin_moment_within_a_sphere_without_4f_moments_μB": 1.59}, "structure": {"cell": {"a": 8.516}, "sites": [["Ba", "8c", 0.25, 0.25, 0.25], ["Nd", "4a", 0, 0, 0], ["Ru", "4b", 0.5, 0.5, 0.5], ["O", "24e", 0.2708, 0, 0]], "relaxed_in": "r²SCAN", "starting_structure": "a calculated one from the Materials Project"}, "ground_state": {"method": "r²SCAN", "program": "our DFT code", "energy_above_hull_meV_per_atom": 0, "magnetic_order_without_4f_moments": "antiferromagnetic"}, "notes_on_the_results": {"notes": ["In the calculated order, spins are opposed in 2/3 of the Ru–Ru pairs at 6.02 Å and in none at 8.52 Å. The real crystal's pattern can be another.", "It isn't an altermagnet, since a translation takes one spin's atoms to the other's, which makes the two spins' bands the same at every k-point. None of the orders that were searched is one.", "The remaining notes are on the crystal's structure and ground state.", "Without a U, the gap in r²SCAN of a compound with moments on an open d shell can be several times too narrow.", "The ground state leaves out spin–orbit coupling, which is strong on Ru, and can change or remove the moments, and with them the order and any gap."]}}